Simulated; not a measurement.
{"formula": "LiZnPSe4", "space_group": "I-4", "property": "lattice thermal conductivity", "of": {"temperature_K": 600}, "method": {"name": "the phonons' Boltzmann equation with three-phonon, four-phonon and isotope scattering, and wave-like tunnelling between branches, on forces from r²SCAN+rVV10", "program": "The DFT code, phono3py 4.13 and FourPhonon 1.3, with our own scripts for the force constants", "known_error": "In our test of r²SCAN near 300 K on 7 crystals with such strongly damped phonons, it was typically a factor of 1.4 from the measured value, and mostly too low."}, "notes": ["The crystal is taken as perfectly ordered, and any mixing of its elements on one kind of site, as in a solid solution, would usually lower the conductivity, and greatly if their masses differ widely.", "The conductivity is a mean over directions, for the perfect lattice as it is at 0 K, whether or not that survives to this temperature.", "The force constants were fitted to the forces in 206 randomly displaced supercells, with Born charges found by perturbation theory with r²SCAN.", "The strongest bonds set the cubic forces' share, which says little of a loosely held atom.", "The carriers' medians are weighted by the heat that each mode carries, and that of the free path needn't be the product of the other two. These medians follow whichever modes still carry the heat, so more scattering can raise them.", "Branches are counted from the lowest at each wavevector.", "The phonons' mesh has 1,694 wavevectors, and a listed mode's share of the heat is that of all its equivalent wavevectors together. The modes nearest Γ also stand for the longer waves that the mesh misses, so their shares, and those of the lowest frequencies, depend on the mesh. The four-phonon rates are sampled at random, so the lifetime and share of a mode that is scattered mostly that way can be far off.", "Tunnelling between branches is in the conductivity, and is left out of the shares of the heat and of the medians.", "Wavevectors q are in the reciprocal axes of the conventional cell.", "The remaining notes are on the crystal's structure and ground state.", "The gap in r²SCAN+rVV10 is typically 20 to 30% too narrow, by our tests."], "caution": "Some of these results are doubtful; see the notes after them.", "values": {"conductivity_W_per_m_K": 1.2, "conductivity_by_axis_W_per_m_K": {"a": 1.1, "b": 1.1, "c": 1.4}, "isotopically_pure_conductivity_W_per_m_K": 1.2, "conductivity_in_100_nm_grains_W_per_m_K": 0.96, "conductivity_by_axis_within_one_100_nm_grain_W_per_m_K": {"a": 0.92, "b": 0.92, "c": 1.1}, "frequency_below_which_heat_is_carried_in_100_nm_grains_cm-1": {"50%": 36, "90%": 89}, "percent_of_heat_by_the_lowest_three_branches_in_100_nm_grains": 81, "lattice_thermal_diffusivity_mm2_per_s": 0.73, "isochoric_heat_capacity_MJ_per_m3_K": 1.66, "heat_carriers": {"median_free_path_nm": 15, "median_speed_km_per_s": 1.8, "median_lifetime_ps": 8.0, "percent_of_heat_capacity_that_carries_half_the_heat": 1.1}, "frequency_below_which_heat_is_carried_cm-1": {"50%": 32, "90%": 75}, "percent_of_heat_by_frequency_cm-1": {"0 to 20": 27, "20 to 40": 39, "40 to 60": 19, "60 to 80": 5, "80 to 100": 4, "100 to 120": 2, "over 120": 4}, "percent_of_heat_by_branch": {"1": 33, "2": 28, "3": 23, "4": 2, "5": 3, "6": 3, "7 to 21": 7}, "modes_that_carry_the_most_heat": [{"branch": 3, "at": "q = (0, 0, 1/7)", "equivalent_wavevectors": 2, "frequency_cm-1": 16, "speed_km_per_s": 3.1, "lifetime_ps": 92, "percent_of_heat": 4.4}, {"branch": 3, "at": "q = (1/11, 0, 0)", "equivalent_wavevectors": 4, "frequency_cm-1": 17, "speed_km_per_s": 3.3, "lifetime_ps": 34, "percent_of_heat": 3.7}, {"branch": 3, "at": "q = (1/11, 0, 1/7)", "equivalent_wavevectors": 8, "frequency_cm-1": 26, "speed_km_per_s": 3.4, "lifetime_ps": 16, "percent_of_heat": 3.2}, {"branch": 2, "at": "q = (1/11, 0, 1/7)", "equivalent_wavevectors": 8, "frequency_cm-1": 15, "speed_km_per_s": 2.2, "lifetime_ps": 28, "percent_of_heat": 2.3}, {"branch": 2, "at": "q = (1/11, 0, 0)", "equivalent_wavevectors": 4, "frequency_cm-1": 11, "speed_km_per_s": 2.2, "lifetime_ps": 45, "percent_of_heat": 2.1}, {"branch": 1, "at": "q = (1/11, 0, 1/7)", "equivalent_wavevectors": 8, "frequency_cm-1": 10, "speed_km_per_s": 1.4, "lifetime_ps": 58, "percent_of_heat": 2.0}, {"branch": 3, "at": "q = (1/11, 1/11, 0)", "equivalent_wavevectors": 4, "frequency_cm-1": 22, "speed_km_per_s": 3.0, "lifetime_ps": 26, "percent_of_heat": 1.9}, {"branch": 1, "at": "q = (1/11, 1/11, 1/7)", "equivalent_wavevectors": 8, "frequency_cm-1": 12, "speed_km_per_s": 1.6, "lifetime_ps": 39, "percent_of_heat": 1.4}], "heat_capacity_weighted_anharmonic_linewidth_percent_of_frequency": 6.6, "that_linewidth_without_four_phonon_scattering_percent": 3.4, "cubic_forces_at_classical_thermal_displacements_percent_of_harmonic": 26, "four_phonon_percent_of_heat_carrying_phonons_scattering": 25, "tunnelling_percent_of_conductivity": 11}, "structure": {"cell": {"a": 6.021, "c": 9.38}, "sites": [["Li", "2a", 0, 0, 0], ["Zn", "2b", 0, 0, 0.5], ["P", "2c", 0, 0.5, 0.25], ["Se", "8g", 0.2213, 0.2666, 0.3647]], "relaxed_in": "r²SCAN+rVV10", "starting_structure": "a calculated one, made by putting other elements into a structure from the Materials Project or the Crystallography Open Database and relaxing it with the learned potential PET-OMat"}, "ground_state": {"method": "r²SCAN+rVV10", "program": "dft", "energy_above_hull_meV_per_atom": 23, "magnetic_order": "none"}, "notes_on_the_results": {"notes": ["The conductivity would be 33% higher without four-phonon scattering, and 1% lower in the relaxation-time approximation.", "Our own correction for the longest sound waves, which phono3py's mesh samples poorly, gives 10% of the conductivity.", "The grains' walls are taken to scatter every phonon. The conductivity in grains includes 0.13 W/(m K) of tunnelling, which was calculated again with the walls' scattering added to the modes' widths. The values by axis within one grain include tunnelling.", "Tunnelling isn't calculated again for the mean values without four-phonon scattering and with one isotope of each element, but is held at 0.13 W/(m K).", "By the fitted force constants, the lowest optical mode at Γ is 54 cm⁻¹, with 88% of its kinetic energy on Se and 10% on Zn; and the lowest mode of the waves that double the cell, at q = (1/2, 0, 1/2), is 31 cm⁻¹, with 72% of its kinetic energy on Se and 21% on Zn. Under 40 cm⁻¹ the fit can be off by tens of cm⁻¹, and can hide a weak instability. A mode can be low because its atoms are heavy, so these shares needn't show which atom is held most loosely.", "At 600 K its phonons are strongly damped. Heat then also shifts their frequencies, which is left out, and can change the value by a third or more.", "A separate calculation of its harmonic spectrum, by frozen waves, found no imaginary mode at its own wavevectors."]}, "run_times": {"this_property": ["Drawing of randomly displaced supercells: 2 s on 4 vCPUs (Intel Xeon).", "r²SCAN+rVV10 single point, 138 runs: from 4 s (21 atoms, 18 k-points) to 27 s (35 atoms, 12 k-points) on 16 vCPUs, summing to 27 min.", "r²SCAN+rVV10 single point, 72 runs: from 15 s (21 atoms, 12 k-points) to 34 s (28 atoms, 9 k-points) on 4 vCPUs (Intel Xeon), summing to 25 min.", "r²SCAN DFPT permittivity and Born charges with their ground state (7 atoms, 5×5×5 k-mesh, further k-points of its own for the field's response): 17 s on 16 vCPUs (Intel Xeon).", "phono3py and FourPhonon, phonon Boltzmann transport with three-phonon scattering and randomly sampled four-phonon processes, after a fit of force constants to given forces (7 atoms, 1,694 three-phonon q-points): 4.7 min on 16 vCPUs (Intel Xeon).", "Together these used 10 vCPU-hours."]}}